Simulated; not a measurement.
{"formula": "Ag2Cd3P10", "space_group": "R3m", "property": "point defect", "of": {"defect": "Cd vacancy"}, "method": {"name": "r²SCAN supercell at one k-point, searched from several starting structures in PBEsol, corrected for its size, and set against HSE06's band edges", "program": "VASP 6.6.1, with our DFT code for the band edges and the permittivity, and pydefect 0.10.1 for the correction"}, "notes": ["Charges from +2 to −2 were calculated, in a supercell of 60 atoms whose images lie 10.8 Å apart. There, at one mean-value k-point, away from Γ, VASP relaxed eleven defect structures with PBEsol, and then, with r²SCAN, the best at each charge that the defect held. A relaxation stops, often at its first step in the second functional, once it is predicted to gain under 4 meV more in the first or 8 meV in the second, and that gain is counted. One that runs out of steps may have up to 50 meV left. The size correction (after Kumagai and Oba) uses a static permittivity of 12.7 to 12.9 by axis.", "Two or more of the vacancy's holes can bond the anions around it in many ways, and the search began from few of those. In our tests on cations' vacancies a wider one lowered some states by over 1 eV, and changed the stable charges of 25 of 38, mostly by adding a positive one low in the gap. So at the charges that hold that many holes the energy may be too high, and a stable charge or a level may be missing or wrong.", "The remaining notes are on the crystal's structure and ground state.", "The gap in r²SCAN is typically 20 to 30% too narrow, by our tests."], "structure": {"cell": {"a": 7.642, "c": 18.471}, "sites": [["Ag", "3a", 0, 0, 0], ["Ag", "3a", 0, 0, 0.4004], ["Cd", "9b", 0.1288, 0.8712, 0.8713], ["P", "3a", 0, 0, 0.5343], ["P", "9b", 0.1598, 0.8402, 0.7293], ["P", "9b", 0.1773, 0.8227, 0.2408], ["P", "9b", 0.1782, 0.8218, 0.3592]], "relaxed_in": "r²SCAN", "starting_structure": "a guess, made by putting other elements into another crystal's structure, and relaxing or resizing it with learned potentials"}, "values": {"host_band_gap_eV": 1.53, "stable_charges": [0, -2], "further_charges_may_be_stable": true, "transition_levels": [{"charges": "0/-2", "above_valence_band_eV": 0.86, "below_conduction_band_eV": 0.67}], "formation_energy_with_fermi_level_at_valence_band_top_eV": {"0": 1.53, "-1": 2.42, "-2": 3.26}, "formation_energy_with_fermi_level_in_mid_gap_eV": 1.53, "growth_for_these_energies": {"favours_the_defect": "most", "chemical_potentials_from_elements_at_0_K_eV": {"Cd": -0.57}, "in_equilibrium_with": ["solid Ag₃P₁₁ from the Materials Project", "solid CdP₄ from the Materials Project"]}, "opposite_growth": {"chemical_potentials_from_elements_at_0_K_eV": {"Cd": -0.35}, "in_equilibrium_with": ["elemental Ag", "solid CdP₂ from the Materials Project"], "adds_to_formation_energy_eV": 0.22}, "capture_of_a_carrier": {"charge_before": -2, "captures": "hole", "zero_phonon_line_eV": 0.84, "relaxation_energy_eV": 0.15, "mean_phonon_energy_meV": 19, "huang_rhys_factor": 7.7, "classical_barrier_to_nonradiative_capture_eV": 0.83, "emission_peak_if_radiative_eV": 0.7, "emission_width_at_300_K_eV": 0.21}}, "ground_state": {"method": "r²SCAN", "program": "our DFT code", "energy_above_hull_meV_per_atom": 0, "magnetic_order": "none"}, "notes_on_the_results": {"notes": ["Aligned by the mean electrostatic potential, HSE06's valence-band top lies 0.24 eV below r²SCAN's, and its conduction-band bottom 0.08 eV above r²SCAN's, whose gap is 1.20 eV with the supercell's settings. Unless it is said below, a deep level stays put while those edges move, so its depth changes by that edge's shift.", "The level (0/−2) takes more than one electron at once, but there the charge −1 lies 0.02 eV higher, so near that a negative U isn't shown.", "At a charge of 0, its 3 nearest P (at first 2.64 Å away) move about 0.15 Å inwards, its nearest Ag (at first 2.92 Å away) moves about 0.6 Å outwards, and its 2 nearest Cd (at first 2.95 Å away) move about 0.5 Å outwards. At a charge of −2, its 3 nearest P (at first 2.64 Å away) move about 0.1 Å inwards, its nearest Ag (at first 2.92 Å away) moves by under 0.05 Å on average, and its 2 nearest Cd (at first 2.95 Å away) move about 0.2 Å inwards.", "At a charge of −2 the defect can capture a hole from the valence-band top, which frees 0.84 eV. The atoms then move, by 3.5 amu^½ Å in mass-weighted distance, and give 0.15 eV to phonons, so the emission peaks at 0.70 eV. By the forces that set off that motion, the phonons' mean energy is 19 meV, and so the Huang–Rhys factor is 7.7. That makes the band 0.12 eV wide at half its height in the cold, and 0.21 eV at 300 K. The two states' parabolas cross 0.83 eV up, which is the classical barrier to capture without light. Any error in HSE06's gap passes into these energies. This capture is at the level (−1/−2), 0.84 eV above the valence-band top and 0.68 eV below the conduction-band bottom. That isn't among the levels above, since the state at a charge of −1 misses being stable by 0.02 eV where it comes nearest. In that state, with one unpaired electron and 42% of the atoms' spin on two Cd and one Ag, its 3 nearest P (at first 2.64 Å away) move about 0.1 Å inwards, its nearest Ag (at first 2.92 Å away) moves about 0.2 Å outwards, and its 2 nearest Cd (at first 2.95 Å away) move about 0.05 Å inwards. Stiff modes rule the phonons' mean energy, so the Huang–Rhys factor is a lower bound. In our tests in GaN, this method's emission peaks were 0.15 to 0.9 eV too low."], "on_the_method": {"known_error": "This sort of defect wasn't checked systematically, but donors' levels deeper than 0.1 eV were 0.4 eV from measured ones on average, and anion vacancies' 0.6 eV; formation energies were 0.5 eV off for Schottky and Frenkel pairs, nearly all in halides, and a like calculation of neutral oxygen vacancies was 0.8 eV off."}}, "run_times": {"this_property": ["Our DFT code, r²SCAN single point (15 atoms, 3×3×3 k-mesh): 4 s on 4 vCPUs (AMD EPYC).", "Our DFT code, HSE06 single point with band energies (15 atoms, 4×4×4 k-mesh, bands at 1 k-point): 99 s on 16 vCPUs (Intel Xeon).", "Our DFT code, r²SCAN single point with band energies (15 atoms, 4×4×4 k-mesh, bands at 4 k-points): 8 s on 4 vCPUs (AMD EPYC).", "Our DFT code, r²SCAN DFPT Γ-point phonons, permittivity and Born charges with their ground state (15 atoms, 4×4×4 k-mesh, further k-points of its own for the field's response): 64 s on 16 vCPUs (Intel Xeon).", "pydefect, finite-size charge corrections, 13 runs: 2 to 3 s each on 4 vCPUs, summing to 29 s.", "Its runs, timed or not, include those on the perfect crystal, and any on an element, but not those behind its hull of competing phases."]}}